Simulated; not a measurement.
{"formula": "CuSnF5", "space_group": "C2/c", "property": "relaxed structure and formation energy", "method": {"name": "r²SCAN", "program": "dft", "known_error": "On oxides and halides in our tests, it missed measured formation enthalpies by 0.07 eV per atom and volumes by 1% on average. Its competing phases and elements may have used one too. Put on one zero, their energies agreed within 0.13 meV per atom in nine of ten, but about one magnetic run in fifty ended in another state."}, "notes": ["The values with spin–orbit coupling rest on a further run, with no atom moved. All the others leave it out.", "The hull is built from a list of measured and predicted phases of these elements, in the same method. Most of those were relaxed by a learned potential and then loosely by DFT, which in a few left the potential's cell as it was.", "In our tests the cohesive energies of 22 transition metals missed by 0.4 eV per atom on average, and a compound carries its elements' errors in proportion.", "A label such as F1 counts that element's sites, in the structure's order.", "The formation energy is relative to fcc Cu, grey Sn and F₂ molecules.", "Our list of phases has no other structure of this formula, so none was compared.", "r²SCAN puts Cu's and Ag's filled d levels too high, so such a compound's gap is typically 1 to 2 eV too narrow, and can close."], "caution": "Some of these results are doubtful; see the notes after them.", "structure": {"cell": {"a": 8.682, "b": 6.69, "c": 8.032, "beta": 117.47}, "sites": [["Cu", "4e", 0, 0.503, 0.25], ["Sn", "4a", 0, 0, 0], ["F", "4e", 0, 0.9272, 0.25], ["F", "8f", 0.0408, 0.2813, 0.4671], ["F", "8f", 0.2479, 0.4447, 0.8627]], "relaxed_in": "r²SCAN", "before_relaxation": {"source": "a calculated one from the Alexandria database", "space_group": "C2/c", "cell": {"a": 8.896, "b": 6.888, "c": 8.204, "beta": 118.15}, "sites": [["Cu", "4e", 0, 0.4881, 0.25], ["Sn", "4a", 0, 0, 0], ["F", "4e", 0, 0.9268, 0.25], ["F", "8f", 0.0285, 0.2825, 0.4611], ["F", "8f", 0.2439, 0.4585, 0.8606]]}}, "values": {"formation_energy_eV_per_atom": -2.211, "energy_above_hull_meV_per_atom": 95, "cohesive_energy_eV_per_atom": 3.86, "band_gap_eV": 0.1, "gap_is_direct": false, "least_direct_gap_eV": 0.12, "density_g_per_cm3": 4.45, "volume_Å3_per_atom": 14.78, "magnetic_order": "none", "formation_energy_with_spin_orbit_eV_per_atom": -2.207, "band_gap_with_spin_orbit_eV": 0.09, "least_direct_gap_with_spin_orbit_eV": 0.12, "dimensions_of_bonding": 3, "is_polar": false, "nearest_neighbours_Å": {"Cu–F": 1.94, "Sn–F": 1.96}, "neighbours": {"Cu": "4 F (2 at 1.94 and 2 at 2.19 Å, the nearest two 159° apart) [CuF₄, with angles of 91, 95, 103 and 159°]", "Sn": "6 F (2 at 1.96, 2 at 1.98 and 2 at 2.07 Å) [SnF₆ octahedron]", "F1": "2 Sn at 2.07 Å (153° apart)", "F2": "1 Sn at 1.96 Å and 1 Cu at 2.19 Å (Sn–F–Cu 142°)", "F3": "1 Cu at 1.94 Å and 1 Sn at 1.98 Å (Cu–F–Sn 158°)"}, "shortest_distances_of_other_pairs_Å": {"Cu–Sn": 3.85}, "lowest_mixture_of_other_formulas": [{"formula": "CuSnF6", "space_group": "P-1", "share_of_atoms": 0.762, "formation_energy_eV_per_atom": -2.376, "structure_is_from": "the Materials Project"}, {"formula": "SnF3", "space_group": "C2/c", "share_of_atoms": 0.191, "formation_energy_eV_per_atom": -2.605, "structure_is_by_analogy": true}, {"formula": "Cu", "share_of_atoms": 0.048}], "energy_above_that_mixture_meV_per_atom": 95}, "notes_on_the_results": {"notes": ["DFT reaches this structure both by itself and after a learned potential has taken the relaxation's first steps. No distortion of lower symmetry was looked for, except any that an order of spins or orbitals brings, so the crystal may be unstable against one.", "With a gap as narrow as this crystal's, r²SCAN can put the wrong valley lowest, as it does in Ge.", "Through its 4 F, Cu shares corners with 4 Sn. Through its 6 F, Sn shares corners with 4 Cu and 2 Sn (Sn–F–Sn 153°).", "No lower state came from starting with parallel or opposed spins.", "The band gap is indirect, from a point near k = (0.26, 0, 0.37) to Γ. The least direct gap lies at Γ. Here k is in the reciprocal axes of the conventional cell.", "Spin–orbit coupling changes the gap by at most a third, and on average narrows the direct gaps by under a third of the least one, so the bands are taken not to be inverted by it."]}, "run_times": {"relaxation_and_ground_state": ["The learned potential PET-MAD, first guess at the structure, which DFT may not use (14 atoms): 17 s on 4 vCPUs (AMD EPYC).", "r²SCAN single point, 6 runs (14 atoms): from 10 s (144 k-points, light settings) to 18 s (63 k-points, spin-polarised) on 4 vCPUs (AMD EPYC), summing to 80 s.", "r²SCAN single point, 9 runs: from 9 s (14 atoms, 256 k-points) to 23 s (28 atoms, 72 k-points, spin-polarised, light settings) on 16 vCPUs (AMD EPYC), summing to 2.2 min.", "r²SCAN relaxation, 2 runs (14 atoms, 7 steps): 12 s (75 k-points) and 13 s (192 k-points) on 16 vCPUs (AMD EPYC).", "r²SCAN single point with band energies, 2 runs (14 atoms, 245 k-points): 9 s (bands at 25 k-points) and 16 s (bands at 321 k-points) on 16 vCPUs (AMD EPYC).", "r²SCAN+SOC single point with band energies, 2 runs (14 atoms, 144 k-points): 18 s (bands at 14 k-points) and 20 s (with a search for the band edges over many further k-points) on 16 vCPUs (AMD EPYC).", "Together these used 66 vCPU-minutes."]}}